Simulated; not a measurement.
{"formula": "AuSn3", "space_group": "I4/mmm", "property": "relaxed structure and formation energy", "method": {"name": "r²SCAN", "program": "dft", "known_error": "On alloys and other crystals with few anions or none in our tests, it missed measured formation enthalpies by 0.05 eV per atom and volumes by 1.5% on average. Its competing phases and elements may have used any of our builds. Put on one zero, their energies agreed within 0.13 meV per atom in nine of ten, but about one magnetic run in fifty ended in another state."}, "notes": ["A learned potential took the relaxation's first steps, and DFT finished it. No distortion of lower symmetry was looked for, except any that an order of spins or orbitals brings, so the crystal may be unstable against one.", "The values with spin–orbit coupling rest on a further run, with no atom moved. All the others leave it out.", "The hull is built from a list of measured and predicted phases of these elements, in the same method. Most of those were relaxed by a learned potential and then loosely by DFT, which in a few left the potential's cell as it was.", "In our tests the cohesive energies of 22 transition metals missed by 0.4 eV per atom on average, and a compound carries its elements' errors in proportion.", "The states at the Fermi level are averaged over about 0.1 eV.", "A label such as Sn1 counts that element's sites, in the structure's order.", "The formation energy is relative to fcc Au and grey Sn.", "r²SCAN puts grey tin, the reference for Sn, about 0.1 eV per atom too far below white tin, the metal (against the real difference in Mehl et al., arXiv:2010.07168). So a metal's formation energy can be about 0.1 eV too high for each Sn atom, as our fit to measured intermetallics also finds, with a wide scatter. That changes its energy above the hull only where elemental Sn is a competing phase."], "structure": {"cell": {"a": 4.069, "c": 12.462}, "sites": [["Au", "2a", 0, 0, 0], ["Sn", "2b", 0, 0, 0.5], ["Sn", "4e", 0, 0, 0.2164]], "relaxed_in": "r²SCAN", "before_relaxation": {"source": "a calculated one from the Alexandria database", "space_group": "I4/mmm", "cell": {"a": 4.098, "c": 12.594}, "sites": [["Au", "2a", 0, 0, 0], ["Sn", "2b", 0, 0, 0.5], ["Sn", "4e", 0, 0, 0.2162]]}}, "values": {"formation_energy_eV_per_atom": 0.011, "energy_above_hull_meV_per_atom": 83, "cohesive_energy_eV_per_atom": 3.29, "band_gap_eV": 0.0, "states_at_fermi_level_per_eV_per_atom": 0.34, "unenhanced_sommerfeld_coefficient_mJ_per_K2_per_mol_of_atoms": 0.81, "density_g_per_cm3": 8.9, "volume_Å3_per_atom": 25.79, "magnetic_order": "none", "formation_energy_with_spin_orbit_eV_per_atom": 0.005, "band_gap_with_spin_orbit_eV": 0.0, "states_at_fermi_level_with_spin_orbit_per_eV_per_atom": 0.35, "dimensions_of_bonding": 3, "is_polar": false, "nearest_neighbours_Å": {"Au–Sn": 2.7}, "neighbours": {"Au": "6 Sn (2 at 2.70 and 4 at 2.88 Å) [octahedron]", "Sn1": "4 Au at 2.88 Å and 2 Sn at 3.53 Å", "Sn2": "1 Au at 2.70 Å and 5 Sn (4 at 3.00 and 1 at 3.53 Å)"}, "lowest_mixture_of_other_formulas": [{"formula": "Au2Sn3", "space_group": "Pnma", "share_of_atoms": 0.625, "formation_energy_eV_per_atom": -0.115, "structure_is_from": "our own calculations"}, {"formula": "Sn", "share_of_atoms": 0.375}], "energy_above_that_mixture_meV_per_atom": 83}, "notes_on_the_results": {"notes": ["Another structure of this formula, one built by analogy in space group I-42m, lies 40 meV per atom above the crystal.", "No moments survive from a start with parallel spins."]}, "run_times": {"relaxation_and_ground_state": ["The learned potential PET-MAD, first guess at the structure, which DFT may not use (4 atoms): 13 s on 4 vCPUs (AMD EPYC).", "r²SCAN single point, 3 runs (4 atoms): from 8 s (288 k-points, light settings) to 14 s (288 k-points, spin-polarised, light settings) on 4 vCPUs (Intel Xeon), summing to 32 s.", "r²SCAN relaxation (4 atoms, 400 k-points, 4 steps): 12 s on 4 vCPUs (Intel Xeon).", "r²SCAN relaxation (4 atoms, 2,048 k-points, 6 steps): 20 s on 16 vCPUs (Intel Xeon).", "r²SCAN single point with band energies (4 atoms, 400 k-points, bands at 187 k-points): 24 s on 4 vCPUs (Intel Xeon).", "r²SCAN single point with density of states (4 atoms, 1,728 k-points): 35 s on 4 vCPUs (Intel Xeon).", "r²SCAN+SOC single point with density of states (4 atoms, 1,728 k-points): 13 s on 16 vCPUs (AMD EPYC).", "Together these used 17 vCPU-minutes."]}}